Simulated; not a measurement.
{"formula": "La2FeAgC", "space_group": "P4/mmm", "property": "relaxed structure and formation energy", "method": {"name": "r²SCAN", "program": "dft", "known_error": "On magnetic metals in our tests, it missed measured formation enthalpies by 0.08 eV per atom and volumes by 2% on average. Its competing phases and elements may have used any of our builds. Put on one zero, their energies agreed within 0.13 meV per atom in nine of ten, but about one magnetic run in fifty ended in another state."}, "notes": ["A learned potential took the relaxation's first steps, and DFT finished it. No distortion of lower symmetry was looked for, except any that an order of spins or orbitals brings, so the crystal may be unstable against one.", "The hull is built from a list of measured and predicted phases of these elements, in the same method. Most of those were relaxed by a learned potential and then loosely by DFT, which in a few left the potential's cell as it was.", "In our tests the cohesive energies of 22 transition metals missed by 0.4 eV per atom on average, and a compound carries its elements' errors in proportion.", "The states at the Fermi level are averaged over about 0.1 eV.", "Our list of phases has no other structure of this formula, so none was compared.", "r²SCAN puts the magnetic metals Cr, Fe and Co too low in energy beside many of their compounds, so one that has been made can seem unstable, most of all where that element is among its competing phases. In our tests, the formation energies of CoSb, Co₂P, Zr₂Co, HfCo₂, FeGe, FeSi and Cr₃Si lay about 0.1 to 0.2 eV per atom above measured ones, but those of Pt's alloys with Cr or Fe (CrPt₃, FePt, FePt₃ and Fe₃Pt) lay about as far below.", "r²SCAN can give a metal moments that are too large, or that the real one lacks, and can choose the wrong order."], "structure": {"cell": {"a": 5.385, "c": 3.777}, "sites": [["La", "2e", 0, 0.5, 0.5], ["Fe", "1a", 0, 0, 0], ["Ag", "1c", 0.5, 0.5, 0], ["C", "1b", 0, 0, 0.5]], "relaxed_in": "r²SCAN", "before_relaxation": {"source": "a calculated one from the Open Quantum Materials Database", "space_group": "P4/mmm", "cell": {"a": 5.367, "c": 3.709}, "sites": [["La", "2e", 0, 0.5, 0.5], ["Fe", "1a", 0, 0, 0], ["Ag", "1c", 0.5, 0.5, 0], ["C", "1b", 0, 0, 0.5]]}}, "values": {"formation_energy_eV_per_atom": -0.202, "energy_above_hull_meV_per_atom": 22, "cohesive_energy_eV_per_atom": 4.8, "band_gap_eV": 0.0, "states_at_fermi_level_per_eV_per_atom": 0.58, "unenhanced_sommerfeld_coefficient_mJ_per_K2_per_mol_of_atoms": 1.37, "density_g_per_cm3": 6.87, "volume_Å3_per_atom": 21.91, "magnetic_order": "antiferromagnetic", "kind_of_order_is_decided_in_this_method": true, "net_moment_μB_per_formula_unit": 0.0, "dimensions_of_bonding": 3, "is_polar": false, "nearest_neighbours_Å": {"Fe–C": 1.89, "La–C": 2.69, "La–Ag": 3.29}, "neighbours": {"La": "2 C at 2.69 Å (180° apart), 4 Fe at 3.29 Å, 4 Ag at 3.29 Å and 6 La (2 at 3.78 and 4 at 3.81 Å)", "Fe": "2 C at 1.89 Å (180° apart) and 8 La at 3.29 Å", "Ag": "8 La at 3.29 Å and 2 Ag at 3.78 Å", "C": "2 Fe at 1.89 Å (180° apart) and 4 La at 2.69 Å [CFe₂La₄ octahedron]"}, "shortest_distances_of_other_pairs_Å": {"Fe–Fe": 3.78, "Fe–Ag": 3.81}, "lowest_mixture_of_other_formulas": [{"formula": "La7Fe4C9", "space_group": "C2/m", "share_of_atoms": 0.308, "formation_energy_eV_per_atom": -0.253, "structure_is_by_analogy": true}, {"formula": "La5Ag2C2", "space_group": "Pbam", "share_of_atoms": 0.277, "formation_energy_eV_per_atom": -0.259, "structure_is_by_analogy": true}, {"formula": "LaAg", "space_group": "Pnma", "share_of_atoms": 0.277, "formation_energy_eV_per_atom": -0.268, "structure_is_by_analogy": true}, {"formula": "Fe", "share_of_atoms": 0.139}], "energy_above_that_mixture_meV_per_atom": 22}, "notes_on_the_results": {"notes": ["The formation energy is relative to double hcp La, ferromagnetic bcc Fe, fcc Ag and graphite."]}, "run_times": {"relaxation_and_ground_state": ["The learned potential PET-OMat, first guess at the structure, which DFT may not use (5 atoms): 8 s on 4 vCPUs (AMD EPYC).", "r²SCAN single point, 18 runs: from 7 s (5 atoms, 400 k-points, light settings) to 45 s (10 atoms, 216 k-points, spin-polarised, light settings) on 4 vCPUs (AMD EPYC), summing to 5.7 min.", "r²SCAN single point, 4 runs (spin-polarised): from 6 s (10 atoms, 392 k-points) to 32 s (20 atoms, 128 k-points, light settings) on 16 vCPUs (AMD EPYC), summing to 76 s.", "r²SCAN relaxation (5 atoms, 350 k-points, spin-polarised, 6 steps): 20 s on 4 vCPUs (AMD EPYC).", "r²SCAN relaxation (10 atoms, 245 k-points, spin-polarised, 5 steps): 14 s on 16 vCPUs (AMD EPYC).", "r²SCAN single point with band energies (10 atoms, 392 k-points, bands at 100 k-points, spin-polarised): 11 s on 16 vCPUs (AMD EPYC).", "Together these used 52 vCPU-minutes."]}}